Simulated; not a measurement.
{"material": "amorphous Sc₀.₉Ba₀.₁O₁.₄₅ on 4H-SiC", "family": "amorphous insulators on GaN and silicon carbide", "design": {"channel": "4H-SiC", "host": "Sc", "guest": "Ba", "share": 0.1, "nitrogen": 0}, "what": "one periodic stack of amorphous Sc₀.₉Ba₀.₁O₁.₄₅ and 4H-SiC(0001), with two interfaces", "formula": "Ba4Sc36C120H24O70Si120", "method": "Quenched from the melt with the learned potential PET-MAD, and partly relaxed in r²SCAN with the channel's inner planes held. The barriers use this stack's line-up, HSE06 edges for the channel, and dielectric-dependent PBE0 edges for the vibrating glass. The channel is two mirrored halves, whose backs are capped with hydrogen and face each other across a gap.", "check_against_measurements": {"summary": "Barriers for holes were compared with 18 photoemission values from three groups, mostly of simple oxides on GaN. A change of insulator within one group's values was 0.63 eV off, against 1.03 eV for predicting no change, but among the metal oxides alone it was hardly better than predicting no change. Barriers for electrons failed the same check (1.6 eV off, no better than no change), and oxynitrides, the interface's own dipole and the other properties are unchecked.", "properties": {"barrier for holes": {"bar": "missed, with an error in a change of 0.63 eV, where 0.5 was allowed and predicting no change gives 1.03", "least_change_taken_as_resolved": "0.65 eV"}}, "failed": {"barrier for electrons": "an error in a change of 1.63 eV, against a bar of 0.50 and 1.60 for predicting no change"}}, "known_limit": "Against 12 measured cases on GaN and SiC, ten of this method's conduction edges were within about 0.8 eV, as often high as low. MgO's was about 3 eV too low, and that of an oxide of Al and Ti 1.5 eV too high. So a change in the barrier for electrons between insulators was no better than predicting none.", "caveats": ["By our own rule, a cell is partly crystallised if its cations' strongest Bragg peak is over half a perfect crystal's. Glassy ones have 0.15 to 0.4 of it, and some lie between.", "The hybrid's gaps of these glasses can miss those of real films by about 2 eV either way. Silica's is 9.9 eV against a measured 8.9 (Afanas'ev and Stesmans, 2000), and MgO's barriers on GaN are 2.3 eV for holes and 0.1 for electrons, against a measured 1.2 and 2.8 (Supardan and colleagues, 2019)."], "quench_ps": 14.1, "partly_crystallised": false, "strongest_bragg_peak_of_the_cations": 0.221, "barriers_ev": {"electrons": 0.296, "holes": 2.444}, "r2scan_gap_at_one_k_point_ev": 1.966, "largest_force_left_ev_angstrom": 0.069, "structure_from_learned_potential": {"lattice_angstrom": [[9.228, 5.328, 0.0], [-9.228, 5.328, 0.0], [0.0, 0.0, 46.34]], "sites_fractional": [["Si", 0.0023, 0.504, 0.5916], ["Si", 0.1697, 0.8361, 0.5915], ["Si", 0.9996, 0.004, 0.5921], ["Si", 0.1661, 0.3351, 0.5916], ["Si", 0.3376, 0.6672, 0.5914], ["Si", 0.3352, 0.169, 0.5935], ["Si", 0.5023, 0.5011, 0.5924], ["Si", 0.6676, 0.835, 0.5923], ["Si", 0.5013, 0.998, 0.5925], ["Si", 0.6687, 0.3358, 0.5926], ["Si", 0.8357, 0.6704, 0.5923], ["Si", 0.8336, 0.1696, 0.592], ["C", 0.169, 0.6686, 0.5781], ["C", 0.3351, 0.002, 0.5786], ["C", 0.1673, 0.1682, 0.5787], ["C", 0.335, 0.4994, 0.5781], ["C", 0.5026, 0.8333, 0.5777], ["C", 0.5021, 0.3348, 0.5787], ["C", 0.669, 0.6689, 0.5786], ["C", 0.8332, 0.0025, 0.5783], ["C", 0.6676, 0.1687, 0.5786], ["C", 0.8354, 0.5036, 0.5786], ["C", 0.0015, 0.8366, 0.5787], ["C", 0.9998, 0.3362, 0.5781], ["Si", 0.1671, 0.6671, 0.5373], ["Si", 0.3337, 0.0006, 0.5377], ["Si", 0.1669, 0.1668, 0.5376], ["Si", 0.3337, 0.4996, 0.5373], ["Si", 0.5006, 0.8333, 0.5372], ["Si", 0.5002, 0.3333, 0.5377], ["Si", 0.667, 0.667, 0.5375], ["Si", 0.833, 0.0004, 0.5374], ["Si", 0.6666, 0.167, 0.5376], ["Si", 0.8334, 0.5006, 0.5374], ["Si", 0.0002, 0.834, 0.5374], ["Si", 0.9997, 0.3339, 0.5372], ["C", 0.1667, 0.5, 0.5236], ["C", 0.3333, 0.8333, 0.5236], ["C", 0.1667, 1.0, 0.5236], ["C", 0.3333, 0.3333, 0.5236], ["C", 0.5, 0.6667, 0.5236], ["C", 0.5, 0.1667, 0.5236], ["C", 0.6667, 0.5, 0.5236], ["C", 0.8333, 0.8333, 0.5236], ["C", 0.6667, 1.0, 0.5236], ["C", 0.8333, 0.3333, 0.5236], ["C", 0.0, 0.6667, 0.5236], ["C", 0.0, 0.1667, 0.5236], ["Si", 0.1667, 0.5, 0.4827], ["Si", 0.3333, 0.8333, 0.4827], ["Si", 0.1667, 1.0, 0.4827], ["Si", 0.3333, 0.3333, 0.4827], ["Si", 0.5, 0.6667, 0.4827], ["Si", 0.5, 0.1667, 0.4827], ["Si", 0.6667, 0.5, 0.4827], ["Si", 0.8333, 0.8333, 0.4827], ["Si", 0.6667, 1.0, 0.4827], ["Si", 0.8333, 0.3333, 0.4827], ["Si", 0.0, 0.6667, 0.4827], ["Si", 0.0, 0.1667, 0.4827], ["C", 0.1667, 0.6667, 0.4691], ["C", 0.3333, 0.0, 0.4691], ["C", 0.1667, 0.1667, 0.4691], ["C", 0.3333, 0.5, 0.4691], ["C", 0.5, 0.8333, 0.4691], ["C", 0.5, 0.3333, 0.4691], ["C", 0.6667, 0.6667, 0.4691], ["C", 0.8333, 0.0, 0.4691], ["C", 0.6667, 0.1667, 0.4691], ["C", 0.8333, 0.5, 0.4691], ["C", 0.0, 0.8333, 0.4691], ["C", 0.0, 0.3333, 0.4691], ["Si", 0.1667, 0.6667, 0.4284], ["Si", 0.3333, 0.0, 0.4284], ["Si", 0.1667, 0.1667, 0.4284], ["Si", 0.3333, 0.5, 0.4284], ["Si", 0.5, 0.8333, 0.4284], ["Si", 0.5, 0.3333, 0.4284], ["Si", 0.6667, 0.6667, 0.4284], ["Si", 0.8333, 0.0, 0.4284], ["Si", 0.6667, 0.1667, 0.4284], ["Si", 0.8333, 0.5, 0.4284], ["Si", 0.0, 0.8333, 0.4284], ["Si", 0.0, 0.3333, 0.4284], ["C", 1.0, 0.5, 0.4149], ["C", 0.1667, 0.8333, 0.4149], ["C", 0.0, 0.0, 0.4149], ["C", 0.1667, 0.3333, 0.4149], ["C", 0.3333, 0.6667, 0.4149], ["C", 0.3333, 0.1667, 0.4149], ["C", 0.5, 0.5, 0.4149], ["C", 0.6667, 0.8333, 0.4149], ["C", 0.5, 1.0, 0.4149], ["C", 0.6667, 0.3333, 0.4149], ["C", 0.8333, 0.6667, 0.4149], ["C", 0.8333, 0.1667, 0.4149], ["Si", 1.0, 0.5, 0.374], ["Si", 0.1667, 0.8333, 0.374], ["Si", 0.0, 0.0, 0.374], ["Si", 0.1667, 0.3333, 0.374], ["Si", 0.3333, 0.6667, 0.374], ["Si", 0.3333, 0.1667, 0.374], ["Si", 0.5, 0.5, 0.374], ["Si", 0.6667, 0.8333, 0.374], ["Si", 0.5, 1.0, 0.374], ["Si", 0.6667, 0.3333, 0.374], ["Si", 0.8333, 0.6667, 0.374], ["Si", 0.8333, 0.1667, 0.374], ["C", 0.1667, 0.6667, 0.3604], ["C", 0.3333, 0.0, 0.3604], ["C", 0.1667, 0.1667, 0.3604], ["C", 0.3333, 0.5, 0.3604], ["C", 0.5, 0.8333, 0.3604], ["C", 0.5, 0.3333, 0.3604], ["C", 0.6667, 0.6667, 0.3604], ["C", 0.8333, 0.0, 0.3604], ["C", 0.6667, 0.1667, 0.3604], ["C", 0.8333, 0.5, 0.3604], ["C", 0.0, 0.8333, 0.3604], ["C", 0.0, 0.3333, 0.3604], ["H", 0.1667, 0.6667, 0.3373], ["H", 0.3333, 0.0, 0.3373], ["H", 0.1667, 0.1667, 0.3373], ["H", 0.3333, 0.5, 0.3373], ["H", 0.5, 0.8333, 0.3373], ["H", 0.5, 0.3333, 0.3373], ["H", 0.6667, 0.6667, 0.3373], ["H", 0.8333, 0.0, 0.3373], ["H", 0.6667, 0.1667, 0.3373], ["H", 0.8333, 0.5, 0.3373], ["H", 0.0, 0.8333, 0.3373], ["H", 0.0, 0.3333, 0.3373], ["Si", 0.9982, 0.5016, 0.0001], ["Si", 0.164, 0.8347, 0.0022], ["Si", 0.9992, 0.9986, 0.9994], ["Si", 0.1666, 0.3334, 0.9994], ["Si", 0.3318, 0.6686, 0.0014], ["Si", 0.3307, 0.1659, 0.9986], ["Si", 0.4975, 0.501, 0.999], ["Si", 0.663, 0.8325, 0.0004], ["Si", 0.4965, 0.0016, 0.0], ["Si", 0.6655, 0.3389, 0.9974], ["Si", 0.8296, 0.6694, 0.0008], ["Si", 0.8266, 0.1636, 0.0003], ["C", 0.1642, 0.6666, 0.0141], ["C", 0.3314, 0.0012, 0.014], ["C", 0.1647, 0.1663, 0.013], ["C", 0.3318, 0.5006, 0.0133], ["C", 0.4986, 0.835, 0.014], ["C", 0.4976, 0.334, 0.0122], ["C", 0.6624, 0.6666, 0.014], ["C", 0.8318, 0.9992, 0.0131], ["C", 0.664, 0.1703, 0.0129], ["C", 0.8323, 0.5022, 0.0129], ["C", 0.997, 0.8336, 0.0144], ["C", 0.9969, 0.3326, 0.0126], ["Si", 0.166, 0.6664, 0.0547], ["Si", 0.3334, 0.0008, 0.0544], ["Si", 0.1664, 0.1666, 0.0539], ["Si", 0.3334, 0.4998, 0.0542], ["Si", 0.5, 0.8337, 0.0545], ["Si", 0.4996, 0.3333, 0.0535], ["Si", 0.6656, 0.6664, 0.0544], ["Si", 0.8333, 0.9999, 0.0542], ["Si", 0.6661, 0.1678, 0.0539], ["Si", 0.8329, 0.5, 0.054], ["Si", 0.9993, 0.8336, 0.0547], ["Si", 0.9994, 0.3331, 0.054], ["C", 0.1667, 0.5, 0.0678], ["C", 0.3333, 0.8333, 0.0678], ["C", 0.1667, 1.0, 0.0678], ["C", 0.3333, 0.3333, 0.0678], ["C", 0.5, 0.6667, 0.0678], ["C", 0.5, 0.1667, 0.0678], ["C", 0.6667, 0.5, 0.0678], ["C", 0.8333, 0.8333, 0.0678], ["C", 0.6667, 1.0, 0.0678], ["C", 0.8333, 0.3333, 0.0678], ["C", 0.0, 0.6667, 0.0678], ["C", 0.0, 0.1667, 0.0678], ["Si", 0.1667, 0.5, 0.1087], ["Si", 0.3333, 0.8333, 0.1087], ["Si", 0.1667, 1.0, 0.1087], ["Si", 0.3333, 0.3333, 0.1087], ["Si", 0.5, 0.6667, 0.1087], ["Si", 0.5, 0.1667, 0.1087], ["Si", 0.6667, 0.5, 0.1087], ["Si", 0.8333, 0.8333, 0.1087], ["Si", 0.6667, 1.0, 0.1087], ["Si", 0.8333, 0.3333, 0.1087], ["Si", 0.0, 0.6667, 0.1087], ["Si", 0.0, 0.1667, 0.1087], ["C", 0.1667, 0.6667, 0.1223], ["C", 0.3333, 0.0, 0.1223], ["C", 0.1667, 0.1667, 0.1223], ["C", 0.3333, 0.5, 0.1223], ["C", 0.5, 0.8333, 0.1223], ["C", 0.5, 0.3333, 0.1223], ["C", 0.6667, 0.6667, 0.1223], ["C", 0.8333, 0.0, 0.1223], ["C", 0.6667, 0.1667, 0.1223], ["C", 0.8333, 0.5, 0.1223], ["C", 0.0, 0.8333, 0.1223], ["C", 0.0, 0.3333, 0.1223], ["Si", 0.1667, 0.6667, 0.163], ["Si", 0.3333, 0.0, 0.163], ["Si", 0.1667, 0.1667, 0.163], ["Si", 0.3333, 0.5, 0.163], ["Si", 0.5, 0.8333, 0.163], ["Si", 0.5, 0.3333, 0.163], ["Si", 0.6667, 0.6667, 0.163], ["Si", 0.8333, 0.0, 0.163], ["Si", 0.6667, 0.1667, 0.163], ["Si", 0.8333, 0.5, 0.163], ["Si", 0.0, 0.8333, 0.163], ["Si", 0.0, 0.3333, 0.163], ["C", 1.0, 0.5, 0.1765], ["C", 0.1667, 0.8333, 0.1765], ["C", 0.0, 0.0, 0.1765], ["C", 0.1667, 0.3333, 0.1765], ["C", 0.3333, 0.6667, 0.1765], ["C", 0.3333, 0.1667, 0.1765], ["C", 0.5, 0.5, 0.1765], ["C", 0.6667, 0.8333, 0.1765], ["C", 0.5, 1.0, 0.1765], ["C", 0.6667, 0.3333, 0.1765], ["C", 0.8333, 0.6667, 0.1765], ["C", 0.8333, 0.1667, 0.1765], ["Si", 1.0, 0.5, 0.2173], ["Si", 0.1667, 0.8333, 0.2173], ["Si", 0.0, 0.0, 0.2173], ["Si", 0.1667, 0.3333, 0.2173], ["Si", 0.3333, 0.6667, 0.2173], ["Si", 0.3333, 0.1667, 0.2173], ["Si", 0.5, 0.5, 0.2173], ["Si", 0.6667, 0.8333, 0.2173], ["Si", 0.5, 1.0, 0.2173], ["Si", 0.6667, 0.3333, 0.2173], ["Si", 0.8333, 0.6667, 0.2173], ["Si", 0.8333, 0.1667, 0.2173], ["C", 0.1667, 0.6667, 0.2309], ["C", 0.3333, 0.0, 0.2309], ["C", 0.1667, 0.1667, 0.2309], ["C", 0.3333, 0.5, 0.2309], ["C", 0.5, 0.8333, 0.2309], ["C", 0.5, 0.3333, 0.2309], ["C", 0.6667, 0.6667, 0.2309], ["C", 0.8333, 0.0, 0.2309], ["C", 0.6667, 0.1667, 0.2309], ["C", 0.8333, 0.5, 0.2309], ["C", 0.0, 0.8333, 0.2309], ["C", 0.0, 0.3333, 0.2309], ["H", 0.1667, 0.6667, 0.254], ["H", 0.3333, 0.0, 0.254], ["H", 0.1667, 0.1667, 0.254], ["H", 0.3333, 0.5, 0.254], ["H", 0.5, 0.8333, 0.254], ["H", 0.5, 0.3333, 0.254], ["H", 0.6667, 0.6667, 0.254], ["H", 0.8333, 0.0, 0.254], ["H", 0.6667, 0.1667, 0.254], ["H", 0.8333, 0.5, 0.254], ["H", 0.0, 0.8333, 0.254], ["H", 0.0, 0.3333, 0.254], ["Sc", 0.7222, 0.8606, 0.7585], ["Sc", 0.0873, 0.9806, 0.8112], ["O", 0.682, 0.347, 0.6281], ["O", 0.474, 0.817, 0.9126], ["O", 0.6613, 0.8356, 0.9646], ["O", 0.0438, 0.377, 0.7926], ["O", 0.2057, 0.8336, 0.8505], ["O", 0.338, 0.6647, 0.6262], ["Sc", 0.0162, 0.7503, 0.7652], ["O", 0.1826, 0.2254, 0.7306], ["O", 0.9017, 0.855, 0.791], ["Sc", 0.1699, 0.6813, 0.9418], ["O", 0.9402, 0.5797, 0.7963], ["Sc", 0.6463, 0.6635, 0.6549], ["O", 0.3277, 0.6734, 0.9658], ["O", 0.7772, 0.9964, 0.8566], ["Sc", 0.379, 0.9242, 0.8226], ["O", 0.5184, 0.8159, 0.7411], ["O", 0.624, 0.6992, 0.8486], ["O", 0.6999, 0.5369, 0.681], ["O", 0.5015, 0.5128, 0.9635], ["Sc", 0.0213, 0.7892, 0.8816], ["Sc", 0.446, 0.6749, 0.8229], ["Sc", 0.9075, 0.4163, 0.7661], ["O", 0.0131, 0.5749, 0.8656], ["O", 0.1786, 0.7242, 0.7398], ["O", 0.4997, 0.0007, 0.9652], ["Sc", 0.2093, 0.8861, 0.7089], ["O", 0.1618, 0.8281, 0.6274], ["O", 0.8823, 0.0602, 0.7404], ["Ba", 0.6636, 0.5364, 0.8013], ["O", 0.8169, 0.6779, 0.9657], ["O", 0.8631, 0.3668, 0.6835], ["O", 0.3169, 0.1494, 0.9637], ["O", 0.0188, 0.6924, 0.6813], ["O", 0.5107, 0.6519, 0.6859], ["O", 0.7381, 0.2372, 0.7483], ["O", 0.1938, 0.8259, 0.9102], ["Sc", 0.6355, 0.9782, 0.9404], ["Sc", 0.3685, 0.8511, 0.7612], ["Sc", 0.1826, 0.3582, 0.8192], ["O", 0.8397, 0.6745, 0.6289], ["O", 0.8671, 0.6787, 0.9116], ["Sc", 0.0268, 0.8675, 0.6526], ["O", 0.677, 0.836, 0.6283], ["Ba", 0.3154, 0.3439, 0.6647], ["O", 0.6801, 0.0191, 0.6874], ["O", 0.3386, 0.1766, 0.6283], ["O", 0.2375, 0.5613, 0.847], ["O", 0.0153, 0.3735, 0.7348], ["Sc", 0.5337, 0.1794, 0.757], ["Sc", 0.0442, 0.5418, 0.7088], ["O", 0.8429, 0.1726, 0.6279], ["Sc", 0.8159, 0.0065, 0.6546], ["Sc", 0.6229, 0.8264, 0.8815], ["O", 0.038, 0.9723, 0.9072], ["Sc", 0.9934, 0.3172, 0.9452], ["O", 0.0939, 0.2656, 0.8576], ["O", 0.1825, 0.8829, 0.7929], ["O", 0.1535, 0.3362, 0.6268], ["O", 0.5103, 0.5098, 0.6278], ["Sc", 0.8296, 0.1955, 0.712], ["O", 0.6103, 0.6568, 0.9149], ["O", 0.3331, 0.8329, 0.6833], ["Ba", 0.4258, 0.4902, 0.7407], ["O", 0.2171, 0.5634, 0.9111], ["Sc", 0.5073, 0.826, 0.6974], ["O", 0.3157, 0.7396, 0.8016], ["Sc", 0.9552, 0.0859, 0.881], ["O", 0.9869, 0.9993, 0.6279], ["O", 0.0086, 0.5047, 0.9638], ["O", 0.8971, 0.5642, 0.7378], ["Sc", 0.212, 0.6907, 0.6516], ["O", 0.1643, 0.3351, 0.9643], ["Sc", 0.4322, 0.6205, 0.9345], ["O", 0.7078, 0.6836, 0.744], ["O", 0.3876, 0.0134, 0.7324], ["O", 0.1587, 0.8317, 0.9668], ["O", 0.7769, 0.9611, 0.9118], ["O", 0.1698, 0.0163, 0.6822], ["Sc", 0.0802, 0.4309, 0.8778], ["O", 0.6734, 0.3663, 0.9626], ["Sc", 0.1054, 0.6356, 0.8249], ["Sc", 0.8313, 0.6827, 0.7109], ["O", 0.6255, 0.809, 0.797], ["O", 0.1586, 0.5125, 0.6777], ["O", 0.9744, 0.1719, 0.6815], ["O", 0.8522, 0.8528, 0.6795], ["O", 0.3873, 0.4864, 0.8051], ["Sc", 0.1777, 0.9918, 0.9394], ["O", 0.505, 0.9887, 0.6267], ["O", 0.4667, 0.8464, 0.8539], ["O", 0.5333, 0.3539, 0.7656], ["O", 0.1302, 0.1732, 0.7971], ["O", 0.0034, 0.5087, 0.6282], ["Sc", 0.2954, 0.7521, 0.8808], ["O", 0.4866, 0.0365, 0.7889], ["O", 0.9784, 0.9112, 0.8499], ["O", 0.0204, 0.8689, 0.7302], ["Ba", 0.5015, 0.1327, 0.6632], ["Sc", 0.0549, 0.2286, 0.7605], ["Sc", 0.8256, 0.4991, 0.6544], ["O", 0.818, 0.1552, 0.9644], ["Sc", 0.6864, 0.5287, 0.9374], ["O", 0.0012, 0.9817, 0.964], ["Sc", 0.7821, 0.8666, 0.8274], ["Sc", 0.0058, 0.3419, 0.6535], ["O", 0.9622, 0.2637, 0.9052], ["Sc", 0.8444, 0.8399, 0.9331], ["Sc", 0.0346, 0.05, 0.7087]]}, "structure_after_r2scan": {"lattice_angstrom": [[9.228, 5.328, 0.0], [-9.228, 5.328, 0.0], [0.0, 0.0, 46.34]], "sites_fractional": [["Si", 0.0015, 0.5002, 0.5911], ["Si", 0.1693, 0.8329, 0.591], ["Si", 0.9992, 0.0007, 0.5917], ["Si", 0.1662, 0.3323, 0.5911], ["Si", 0.3369, 0.6648, 0.5908], ["Si", 0.3349, 0.1662, 0.593], ["Si", 0.501, 0.4981, 0.5919], ["Si", 0.6664, 0.8314, 0.5917], ["Si", 0.5012, 0.9959, 0.5918], ["Si", 0.6675, 0.3321, 0.592], ["Si", 0.8346, 0.6665, 0.5918], ["Si", 0.8327, 0.1658, 0.5914], ["C", 0.1681, 0.6657, 0.5779], ["C", 0.3346, 0.9994, 0.5783], ["C", 0.1669, 0.1655, 0.5785], ["C", 0.3344, 0.4972, 0.5778], ["C", 0.502, 0.831, 0.5774], ["C", 0.5015, 0.3324, 0.5784], ["C", 0.6682, 0.6659, 0.5784], ["C", 0.8326, 0.9992, 0.5782], ["C", 0.6673, 0.1662, 0.5782], ["C", 0.8347, 0.5004, 0.5784], ["C", 0.0009, 0.8335, 0.5785], ["C", 0.9994, 0.333, 0.5779], ["Si", 0.1669, 0.6664, 0.5371], ["Si", 0.3336, 0.0001, 0.5375], ["Si", 0.1668, 0.1663, 0.5375], ["Si", 0.3337, 0.4992, 0.5372], ["Si", 0.5006, 0.8329, 0.5371], ["Si", 0.5001, 0.3329, 0.5376], ["Si", 0.6668, 0.6664, 0.5374], ["Si", 0.8329, 0.9998, 0.5372], ["Si", 0.6666, 0.1666, 0.5374], ["Si", 0.8334, 0.5, 0.5373], ["Si", 0.0001, 0.8335, 0.5373], ["Si", 0.9996, 0.3333, 0.5371], ["C", 0.1667, 0.5, 0.5236], ["C", 0.3333, 0.8333, 0.5236], ["C", 0.1667, 1.0, 0.5236], ["C", 0.3333, 0.3333, 0.5236], ["C", 0.5, 0.6667, 0.5236], ["C", 0.5, 0.1667, 0.5236], ["C", 0.6667, 0.5, 0.5236], ["C", 0.8333, 0.8333, 0.5236], ["C", 0.6667, 1.0, 0.5236], ["C", 0.8333, 0.3333, 0.5236], ["C", 0.0, 0.6667, 0.5236], ["C", 0.0, 0.1667, 0.5236], ["Si", 0.1667, 0.5, 0.4827], ["Si", 0.3333, 0.8333, 0.4827], ["Si", 0.1667, 1.0, 0.4827], ["Si", 0.3333, 0.3333, 0.4827], ["Si", 0.5, 0.6667, 0.4827], ["Si", 0.5, 0.1667, 0.4827], ["Si", 0.6667, 0.5, 0.4827], ["Si", 0.8333, 0.8333, 0.4827], ["Si", 0.6667, 1.0, 0.4827], ["Si", 0.8333, 0.3333, 0.4827], ["Si", 0.0, 0.6667, 0.4827], ["Si", 0.0, 0.1667, 0.4827], ["C", 0.1667, 0.6667, 0.4691], ["C", 0.3333, 0.0, 0.4691], ["C", 0.1667, 0.1667, 0.4691], ["C", 0.3333, 0.5, 0.4691], ["C", 0.5, 0.8333, 0.4691], ["C", 0.5, 0.3333, 0.4691], ["C", 0.6667, 0.6667, 0.4691], ["C", 0.8333, 0.0, 0.4691], ["C", 0.6667, 0.1667, 0.4691], ["C", 0.8333, 0.5, 0.4691], ["C", 0.0, 0.8333, 0.4691], ["C", 0.0, 0.3333, 0.4691], ["Si", 0.1667, 0.6667, 0.4284], ["Si", 0.3333, 0.0, 0.4284], ["Si", 0.1667, 0.1667, 0.4284], ["Si", 0.3333, 0.5, 0.4284], ["Si", 0.5, 0.8333, 0.4284], ["Si", 0.5, 0.3333, 0.4284], ["Si", 0.6667, 0.6667, 0.4284], ["Si", 0.8333, 0.0, 0.4284], ["Si", 0.6667, 0.1667, 0.4284], ["Si", 0.8333, 0.5, 0.4284], ["Si", 0.0, 0.8333, 0.4284], ["Si", 0.0, 0.3333, 0.4284], ["C", 1.0, 0.5, 0.4149], ["C", 0.1667, 0.8333, 0.4149], ["C", 0.0, 0.0, 0.4149], ["C", 0.1667, 0.3333, 0.4149], ["C", 0.3333, 0.6667, 0.4149], ["C", 0.3333, 0.1667, 0.4149], ["C", 0.5, 0.5, 0.4149], ["C", 0.6667, 0.8333, 0.4149], ["C", 0.5, 1.0, 0.4149], ["C", 0.6667, 0.3333, 0.4149], ["C", 0.8333, 0.6667, 0.4149], ["C", 0.8333, 0.1667, 0.4149], ["Si", 1.0, 0.5, 0.374], ["Si", 0.1667, 0.8333, 0.374], ["Si", 0.0, 0.0, 0.374], ["Si", 0.1667, 0.3333, 0.374], ["Si", 0.3333, 0.6667, 0.374], ["Si", 0.3333, 0.1667, 0.374], ["Si", 0.5, 0.5, 0.374], ["Si", 0.6667, 0.8333, 0.374], ["Si", 0.5, 1.0, 0.374], ["Si", 0.6667, 0.3333, 0.374], ["Si", 0.8333, 0.6667, 0.374], ["Si", 0.8333, 0.1667, 0.374], ["C", 0.1667, 0.6667, 0.3604], ["C", 0.3333, 0.0, 0.3604], ["C", 0.1667, 0.1667, 0.3604], ["C", 0.3333, 0.5, 0.3604], ["C", 0.5, 0.8333, 0.3604], ["C", 0.5, 0.3333, 0.3604], ["C", 0.6667, 0.6667, 0.3604], ["C", 0.8333, 0.0, 0.3604], ["C", 0.6667, 0.1667, 0.3604], ["C", 0.8333, 0.5, 0.3604], ["C", 0.0, 0.8333, 0.3604], ["C", 0.0, 0.3333, 0.3604], ["H", 0.1667, 0.6667, 0.3373], ["H", 0.3333, 0.0, 0.3373], ["H", 0.1667, 0.1667, 0.3373], ["H", 0.3333, 0.5, 0.3373], ["H", 0.5, 0.8333, 0.3373], ["H", 0.5, 0.3333, 0.3373], ["H", 0.6667, 0.6667, 0.3373], ["H", 0.8333, 0.0, 0.3373], ["H", 0.6667, 0.1667, 0.3373], ["H", 0.8333, 0.5, 0.3373], ["H", 0.0, 0.8333, 0.3373], ["H", 0.0, 0.3333, 0.3373], ["Si", 0.9997, 0.5021, 0.9999], ["Si", 0.1651, 0.8342, 0.0021], ["Si", 0.0007, 0.9985, 0.9994], ["Si", 0.1673, 0.3327, 0.9992], ["Si", 0.3332, 0.6687, 0.0015], ["Si", 0.3322, 0.1662, 0.9986], ["Si", 0.4993, 0.5009, 0.9989], ["Si", 0.6631, 0.8317, 0.0002], ["Si", 0.4978, 0.0013, 0.9996], ["Si", 0.6669, 0.3382, 0.9974], ["Si", 0.8312, 0.6699, 0.0011], ["Si", 0.8279, 0.1638, 0.0003], ["C", 0.1654, 0.6666, 0.014], ["C", 0.3325, 0.0011, 0.0137], ["C", 0.1659, 0.1664, 0.0129], ["C", 0.3328, 0.5002, 0.013], ["C", 0.4995, 0.835, 0.0139], ["C", 0.499, 0.3339, 0.012], ["C", 0.6636, 0.6666, 0.0139], ["C", 0.8325, 0.9988, 0.0126], ["C", 0.665, 0.1698, 0.0127], ["C", 0.8336, 0.5023, 0.0127], ["C", 0.9986, 0.8338, 0.0144], ["C", 0.9979, 0.3328, 0.0124], ["Si", 0.1661, 0.6663, 0.0547], ["Si", 0.3336, 0.0006, 0.0543], ["Si", 0.1666, 0.1665, 0.0539], ["Si", 0.3336, 0.4996, 0.0541], ["Si", 0.5001, 0.8337, 0.0545], ["Si", 0.4998, 0.3332, 0.0535], ["Si", 0.6656, 0.6664, 0.0544], ["Si", 0.8333, 0.9995, 0.054], ["Si", 0.6661, 0.1677, 0.0538], ["Si", 0.8332, 0.5, 0.054], ["Si", 0.9996, 0.8336, 0.0547], ["Si", 0.9994, 0.3331, 0.0539], ["C", 0.1667, 0.5, 0.0678], ["C", 0.3333, 0.8333, 0.0678], ["C", 0.1667, 1.0, 0.0678], ["C", 0.3333, 0.3333, 0.0678], ["C", 0.5, 0.6667, 0.0678], ["C", 0.5, 0.1667, 0.0678], ["C", 0.6667, 0.5, 0.0678], ["C", 0.8333, 0.8333, 0.0678], ["C", 0.6667, 1.0, 0.0678], ["C", 0.8333, 0.3333, 0.0678], ["C", 0.0, 0.6667, 0.0678], ["C", 0.0, 0.1667, 0.0678], ["Si", 0.1667, 0.5, 0.1087], ["Si", 0.3333, 0.8333, 0.1087], ["Si", 0.1667, 1.0, 0.1087], ["Si", 0.3333, 0.3333, 0.1087], ["Si", 0.5, 0.6667, 0.1087], ["Si", 0.5, 0.1667, 0.1087], ["Si", 0.6667, 0.5, 0.1087], ["Si", 0.8333, 0.8333, 0.1087], ["Si", 0.6667, 1.0, 0.1087], ["Si", 0.8333, 0.3333, 0.1087], ["Si", 0.0, 0.6667, 0.1087], ["Si", 0.0, 0.1667, 0.1087], ["C", 0.1667, 0.6667, 0.1223], ["C", 0.3333, 0.0, 0.1223], ["C", 0.1667, 0.1667, 0.1223], ["C", 0.3333, 0.5, 0.1223], ["C", 0.5, 0.8333, 0.1223], ["C", 0.5, 0.3333, 0.1223], ["C", 0.6667, 0.6667, 0.1223], ["C", 0.8333, 0.0, 0.1223], ["C", 0.6667, 0.1667, 0.1223], ["C", 0.8333, 0.5, 0.1223], ["C", 0.0, 0.8333, 0.1223], ["C", 0.0, 0.3333, 0.1223], ["Si", 0.1667, 0.6667, 0.163], ["Si", 0.3333, 0.0, 0.163], ["Si", 0.1667, 0.1667, 0.163], ["Si", 0.3333, 0.5, 0.163], ["Si", 0.5, 0.8333, 0.163], ["Si", 0.5, 0.3333, 0.163], ["Si", 0.6667, 0.6667, 0.163], ["Si", 0.8333, 0.0, 0.163], ["Si", 0.6667, 0.1667, 0.163], ["Si", 0.8333, 0.5, 0.163], ["Si", 0.0, 0.8333, 0.163], ["Si", 0.0, 0.3333, 0.163], ["C", 1.0, 0.5, 0.1765], ["C", 0.1667, 0.8333, 0.1765], ["C", 0.0, 0.0, 0.1765], ["C", 0.1667, 0.3333, 0.1765], ["C", 0.3333, 0.6667, 0.1765], ["C", 0.3333, 0.1667, 0.1765], ["C", 0.5, 0.5, 0.1765], ["C", 0.6667, 0.8333, 0.1765], ["C", 0.5, 1.0, 0.1765], ["C", 0.6667, 0.3333, 0.1765], ["C", 0.8333, 0.6667, 0.1765], ["C", 0.8333, 0.1667, 0.1765], ["Si", 1.0, 0.5, 0.2173], ["Si", 0.1667, 0.8333, 0.2173], ["Si", 0.0, 0.0, 0.2173], ["Si", 0.1667, 0.3333, 0.2173], ["Si", 0.3333, 0.6667, 0.2173], ["Si", 0.3333, 0.1667, 0.2173], ["Si", 0.5, 0.5, 0.2173], ["Si", 0.6667, 0.8333, 0.2173], ["Si", 0.5, 1.0, 0.2173], ["Si", 0.6667, 0.3333, 0.2173], ["Si", 0.8333, 0.6667, 0.2173], ["Si", 0.8333, 0.1667, 0.2173], ["C", 0.1667, 0.6667, 0.2309], ["C", 0.3333, 0.0, 0.2309], ["C", 0.1667, 0.1667, 0.2309], ["C", 0.3333, 0.5, 0.2309], ["C", 0.5, 0.8333, 0.2309], ["C", 0.5, 0.3333, 0.2309], ["C", 0.6667, 0.6667, 0.2309], ["C", 0.8333, 0.0, 0.2309], ["C", 0.6667, 0.1667, 0.2309], ["C", 0.8333, 0.5, 0.2309], ["C", 0.0, 0.8333, 0.2309], ["C", 0.0, 0.3333, 0.2309], ["H", 0.1667, 0.6667, 0.254], ["H", 0.3333, 0.0, 0.254], ["H", 0.1667, 0.1667, 0.254], ["H", 0.3333, 0.5, 0.254], ["H", 0.5, 0.8333, 0.254], ["H", 0.5, 0.3333, 0.254], ["H", 0.6667, 0.6667, 0.254], ["H", 0.8333, 0.0, 0.254], ["H", 0.6667, 0.1667, 0.254], ["H", 0.8333, 0.5, 0.254], ["H", 0.0, 0.8333, 0.254], ["H", 0.0, 0.3333, 0.254], ["Sc", 0.7087, 0.8481, 0.7568], ["Sc", 0.1135, 0.9543, 0.812], ["O", 0.6801, 0.3402, 0.6276], ["O", 0.4945, 0.8294, 0.9123], ["O", 0.6564, 0.8308, 0.964], ["O", 0.0499, 0.3392, 0.7904], ["O", 0.2623, 0.8696, 0.8475], ["O", 0.3368, 0.6608, 0.6256], ["Sc", 0.0162, 0.7291, 0.7641], ["O", 0.181, 0.2042, 0.7295], ["O", 0.9242, 0.8278, 0.7916], ["Sc", 0.1775, 0.6832, 0.942], ["O", 0.9664, 0.5607, 0.7965], ["Sc", 0.6444, 0.6559, 0.6544], ["O", 0.3306, 0.6742, 0.9658], ["O", 0.8062, 0.983, 0.8564], ["Sc", 0.4377, 0.9299, 0.8236], ["O", 0.5111, 0.8035, 0.7413], ["O", 0.6401, 0.6842, 0.849], ["O", 0.698, 0.5275, 0.6802], ["O", 0.5082, 0.5144, 0.9631], ["Sc", 0.0316, 0.783, 0.8832], ["Sc", 0.463, 0.656, 0.8232], ["Sc", 0.9192, 0.3945, 0.7662], ["O", 0.0739, 0.6147, 0.8676], ["O", 0.1805, 0.7081, 0.7378], ["O", 0.5022, 0.9996, 0.9647], ["Sc", 0.2064, 0.8713, 0.7075], ["O", 0.1601, 0.8207, 0.6268], ["O", 0.8798, 0.0397, 0.7398], ["Ba", 0.6752, 0.5258, 0.794], ["O", 0.8214, 0.68, 0.9658], ["O", 0.8626, 0.3553, 0.683], ["O", 0.3219, 0.1525, 0.9635], ["O", 0.0151, 0.6777, 0.6807], ["O", 0.5093, 0.6468, 0.6856], ["O", 0.7421, 0.2246, 0.7479], ["O", 0.2132, 0.8381, 0.9109], ["Sc", 0.6442, 0.9846, 0.9406], ["Sc", 0.3598, 0.8434, 0.7617], ["Sc", 0.1926, 0.3381, 0.8185], ["O", 0.8383, 0.6672, 0.6285], ["O", 0.8774, 0.6752, 0.9122], ["Sc", 0.0221, 0.8558, 0.6514], ["O", 0.6759, 0.8291, 0.6278], ["Ba", 0.3135, 0.3339, 0.6642], ["O", 0.6796, 0.0086, 0.6872], ["O", 0.3382, 0.1713, 0.6278], ["O", 0.2432, 0.5433, 0.8414], ["O", 0.0199, 0.357, 0.7337], ["Sc", 0.5355, 0.1711, 0.7541], ["Sc", 0.0408, 0.5257, 0.7081], ["O", 0.8416, 0.1658, 0.6275], ["Sc", 0.8135, 0.9981, 0.6538], ["Sc", 0.6431, 0.8204, 0.8817], ["O", 0.045, 0.9727, 0.9067], ["Sc", 0.9952, 0.3191, 0.9453], ["O", 0.1155, 0.265, 0.8592], ["O", 0.1901, 0.8453, 0.7903], ["O", 0.1546, 0.3317, 0.6263], ["O", 0.5081, 0.5049, 0.6273], ["Sc", 0.8334, 0.1839, 0.7115], ["O", 0.6276, 0.6645, 0.9148], ["O", 0.3321, 0.8256, 0.6815], ["Ba", 0.4125, 0.4817, 0.7394], ["O", 0.2461, 0.5788, 0.91], ["Sc", 0.5026, 0.8184, 0.6972], ["O", 0.3539, 0.745, 0.8018], ["Sc", 0.9679, 0.0964, 0.8838], ["O", 0.9853, 0.9918, 0.6275], ["O", 0.0133, 0.5065, 0.9633], ["O", 0.8931, 0.5455, 0.7386], ["Sc", 0.2074, 0.6799, 0.6507], ["O", 0.1633, 0.3327, 0.9639], ["Sc", 0.4543, 0.6393, 0.9359], ["O", 0.7029, 0.6736, 0.743], ["O", 0.3869, 1.0, 0.7313], ["O", 0.1601, 0.8297, 0.9665], ["O", 0.7905, 0.9693, 0.9126], ["O", 0.1672, 0.0014, 0.6812], ["Sc", 0.1144, 0.4436, 0.8772], ["O", 0.6774, 0.3641, 0.9623], ["Sc", 0.144, 0.6574, 0.8226], ["Sc", 0.8285, 0.6679, 0.7106], ["O", 0.6455, 0.7962, 0.7975], ["O", 0.158, 0.5023, 0.6772], ["O", 0.9741, 0.1602, 0.6807], ["O", 0.8517, 0.8425, 0.679], ["O", 0.3982, 0.4705, 0.8031], ["Sc", 0.1838, 0.9936, 0.9401], ["O", 0.5067, 0.9865, 0.6261], ["O", 0.491, 0.8304, 0.855], ["O", 0.5294, 0.3452, 0.7587], ["O", 0.1404, 0.1445, 0.7984], ["O", 0.0022, 0.5013, 0.6278], ["Sc", 0.3158, 0.7706, 0.8821], ["O", 0.4947, 0.0414, 0.788], ["O", 0.9922, 0.8699, 0.8481], ["O", 0.0186, 0.8502, 0.7292], ["Ba", 0.4998, 0.1245, 0.6627], ["Sc", 0.0576, 0.1944, 0.7612], ["Sc", 0.8243, 0.4896, 0.6536], ["O", 0.8214, 0.1567, 0.9641], ["Sc", 0.6924, 0.5284, 0.9387], ["O", 0.0052, 0.9825, 0.9638], ["Sc", 0.8051, 0.8443, 0.8276], ["Sc", 0.0051, 0.3322, 0.6527], ["O", 0.9746, 0.2801, 0.9041], ["Sc", 0.8525, 0.8402, 0.9334], ["Sc", 0.0294, 0.0303, 0.7072]]}, "definitions": "The barrier for holes is the channel's valence edge less the insulator's, and that for electrons is the insulator's conduction edge less the channel's. By our own rule, the glass's valence edge passes over one filled level for every 20 anions, which in oxides usually puts it 0.2 to 0.7 eV under the highest, and with nitrogen can put it further. Its conduction edge passes over up to as many empty levels that are spread over fewer than ten atoms.", "run_times": ["r²SCAN and HSE06 on the channel's crystal (8 atoms): 8 s on 16 vCPUs (Intel Xeon).", "melt, quench and vibrations of the glass with PET-MAD, 6 runs (103 atoms): 1,893 to 2,039 s each on 4 vCPUs (AMD EPYC).", "r²SCAN relaxation of the glass in the DFT code, 6 runs (103 atoms): 103 to 408 s each on 16 vCPUs (AMD EPYC).", "levels of the glass in the DFT code, once with HSE06 and twice with dielectric-dependent PBE0, 6 runs (103 atoms): 281 to 485 s each on 16 vCPUs (AMD EPYC).", "melt and quench of the insulator on the channel with PET-MAD, 10 runs (278 atoms): 634 to 1,672 s each on 16 vCPUs (AMD EPYC, Intel Xeon).", "r²SCAN relaxation of the stack in the DFT code, 10 runs (374 atoms): 178 to 445 s each on 16 vCPUs (AMD EPYC, Intel Xeon)."]}